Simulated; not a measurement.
{"formula": "YbTaRu2", "space_group": "P4/mmm", "property": "Mössbauer parameters", "of": {"nucleus": "99Ru"}, "method": {"name": "r²SCAN", "program": "dft", "known_error": "In our tests its isomer shifts missed 11 measured ones by 0.06 mm/s on average, of a range of 1.9."}, "notes": ["The parameters are for atoms at rest. Velocities are for the γ ray of 89.4 keV. The coupling is eQVzz, for the excited level's tabulated quadrupole moment Q of +231 mb (Stone, IAEA, INDC(NDS)-0833, 2021).", "The hyperfine field rests on the calculated magnetic order, leaves out its orbital and dipolar parts, which can be as large, and isn't given as a value. In our tests on two oxides, with parallel spins, it was 0.9 and 2.9 times the measured one.", "The isomer shift is against Ru metal, from the density at the nucleus by a straight line that is fitted to the measured shifts of 11 sites. Four of those are complex ions, which we calculated in salts of our own choice. We haven't compared this nucleus's calculated couplings with measured ones.", "Spin–orbit coupling is left out, which can move the gradients at and beside Yb and Ta. In our tests it moved some heavy elements' by next to nothing, and Bi's in Bi₂Se₃ by over half.", "The gradients are those of the magnetic state, whose order, uneven filling of the orbitals or slight distortion can give a site a gradient or an asymmetry that the structure's symmetry forbids.", "The remaining notes are on the crystal's structure and ground state.", "r²SCAN binds trivalent Yb too weakly, by about 0.6 eV for each Yb atom beyond its usual error, and divalent YbCl₂ by 0.4, in our tests against measurement. It also puts Yb's filled 4f levels too high, which narrows the gap of a compound of divalent Yb or closes it.", "r²SCAN can give a metal moments that are too large, or that the real one lacks, and can choose the wrong order."], "caution": "The crystal's structure or ground state is in some doubt; see the notes after the results.", "structure": {"cell": {"a": 3.193, "c": 6.746}, "sites": [["Yb", "1a", 0, 0, 0], ["Ta", "1b", 0, 0, 0.5], ["Ru", "2h", 0.5, 0.5, 0.2813]], "relaxed_in": "r²SCAN", "starting_structure": "a guess, made by putting other elements into another crystal's structure, and relaxing or resizing it with learned potentials"}, "values": {"sites": {"Ru": {"isomer_shift_mm_per_s": -0.09, "quadrupole_coupling_mm_per_s": 0.17, "Vzz_1e21_V_per_m2": 2.16, "asymmetry": 0, "Vzz_axis": "along c (towards a neighbouring Ru)", "contact_hyperfine_field_T": null}}}, "ground_state": {"method": "r²SCAN", "program": "dft", "energy_above_hull_meV_per_atom": 0, "magnetic_order": "ferromagnetic"}, "notes_on_the_results": {"notes": ["At Ru the calculation gives a contact hyperfine field of −0.5 T, counted as positive along the crystal's net spin moment.", "By Löwdin's projections, Ru's d orbitals hold 7.40 electrons, and dxy + dx²−y² − (dxz + dyz)/2 − dz² is −0.02, with z along the axis of Vzz. These counts move charge from anions to cations, so they compare only between sites with like neighbours, and to about 0.03 electron. A positive imbalance makes Vzz more positive, but uneven p orbitals, which aren't counted, often outweigh it.", "The remaining notes are on the crystal's structure and ground state.", "Spin–orbit coupling takes the ground state's density of states at the Fermi level from 1.10 to 2.06 per eV per atom. So large a change may come from a sharp peak, and is then unreliable.", "Spin–orbit coupling takes the ground state's largest spin moment from 0.51 to 0.32 μB."]}, "run_times": {"this_property": ["r²SCAN single point with electric field gradients, 2 runs (4 atoms, spin-polarised): 1.8 min (5,776 k-points) and 3.0 min (14,256 k-points) on 16 vCPUs (Intel Xeon).", "r²SCAN single point (4 atoms, 6,912 k-points, spin-polarised): 2.7 min on 16 vCPUs (Intel Xeon).", "Together these used 2.0 vCPU-hours."]}}